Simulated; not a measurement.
{"step": "SiCl2I2* → SiCl2I* + I*", "face": "C49-TiSi₂(021)", "about": "Part of a network of reactions for the thermal atomic layer deposition of TiSi2 on itself. The slab was cut from the crystal at rev-vdW-DF2's lattice (a = 3.537, b = 13.585, c = 3.572 Å), and is 8.6 Å thick, with its lowest 56% of atoms held and Si outermost. In rev-vdW-DF2 it had the lowest surface energy, by only 0.1%, of 34 endings of 9 low-index faces that aren't polar, each in its smallest cell, at chemical potentials midway between those of the film's equilibria with its two neighbouring solids. In rev-vdW-DF2's tests of this slab with Cl, CO and an adatom, a finer k-mesh than the energies' moved an energy of adsorption by up to 0.010 eV (0.7%), a wider cell (where the site was the same) by 0.01 eV (0.8%), and more held layers by 0.04 eV (3.3%), where the percentages are of those energies' mean size. By rev-vdW-DF2's static energies this ending would take up more Si even at the film's Si-poor limit, so a lone fragment here binds to a face that would probably be partly covered. The solid TiSi2 of a cycle's reactions is the usual form, against which this one's static energy is -0.015 eV an atom in rev-vdW-DF2. The film is taken to be this form of the crystal, though it may grow in another, or be amorphous.", "method": "Plane-wave PAW DFT in our DFT code. rev-vdW-DF2 made the structures and vibrations, from starts that learned potentials proposed, and r²SCAN+rVV10, optB88-vdW and RPBE are single points on those structures. optB88-vdW is close kin to rev-vdW-DF2, so their agreement shows little, and RPBE has no dispersion, so it binds large fragments too weakly. A star marks what is adsorbed. Each fragment is alone in its cell on a clean face, where a film that grows is crowded and rough. Energies are electronic, with no zero-point energy unless they say so. The slab is Ti30Si60, with its lowest 50 atoms held, in a cell of 1.36 nm² by 27.5 Å, with a dipole correction. Its k-mesh is 2×2 shifted for structures and 3×3 for energies, which are extrapolated from a Gaussian smearing of 0.2 eV. Each energy had a search for lower electronic states. rev-vdW-DF2's also tested for a magnet, and the other methods have spin only where it found one. Wavenumbers are with the slab held still, so by the reduced mass the stretch of a bond to one of its atoms is too low, by up to about half where that atom is much the lighter. Reactants and products are each at their lowest found, and apart, from runs that aren't among those timed here. For a metal complex that any cycle doses, a whole silane, H2, O2, O3 and N2O, that is only among the forms in which it lands from the gas. Free molecules and solids were relaxed in rev-vdW-DF2 too, in cells and meshes of their own, and each method has one cutoff for them and the slab. Atoms count as bonded within 1.22 times the sum of their covalent radii plus 0.1 Å, and hollows of different stacking aren't told apart.", "search": "The learned potential PET-MAD began 18 scans and 40 guesses with the bonds half made, and refined the lowest, which it also tried at 24 other places. Another learned potential climbed from 32 copies of the lowest tops. DFT tried 3 of the lowest paths, and a lower one may exist. Moves between sites and conformers are taken to be faster than the step. One calculator jumped between all these structures, which is the likely cause of any warning on its trajectory's energy.", "known_errors": ["Against 15 barriers of small molecules on Ru, Rh, Ir and NiAl, derived from measurements (three are those of functionals that match molecular beams, one of them RPBE), the mean absolute error was 0.41 eV (46% of the mean size) in rev-vdW-DF2, 0.50 (55%) in r²SCAN+rVV10, 0.35 (39%) in optB88-vdW and 0.16 (18%) in RPBE. On average rev-vdW-DF2 put the 7 from the gas 0.56 eV (77%) too low, the 5 splittings on the surface 0.29 eV (31%) too low and the 3 recombinations 0.28 eV (22%) too high. In rev-vdW-DF2, 29 differences between them of over 0.2 eV (0.87 on average) were 58% off, and 86% had the right sign. So rev-vdW-DF2 missed our pass mark (0.2 eV and 25%, with differences under 50% off and 85% right in sign). RPBE met it. Trends between faces are barely tested. No measured case had a halogen, a precursor or a large ligand, or was on Mo or a silicide.", "A random 162 steps were searched again on PET-MAD alone, about three times as hard and from another seed. In rev-vdW-DF2 its top was over 0.1 eV lower (about 14% of a typical barrier) in 24, and that much higher in 11. Only 10 of the lower ones were converged saddles that lead to the products, and those were at most 0.5 eV lower.", "As a test of the program alone, VASP made r²SCAN+rVV10 single points on the same structures for 1099 steps of smaller fragments without spin. Its barriers differed from our DFT code's by a mean 0.004 eV (0.6% of their mean size), and by at most 0.03."], "outcome": "The top is a saddle that was converged on DFT's forces, with a negative curvature along its mode. DFT relaxations from its two sides gave the structures before and after it. Those could stop at 0.05 eV/Å, so either may be a shelf and no true minimum.", "top_above_the_reactants_eV": {"rev-vdW-DF2": 0.01, "r²SCAN+rVV10": 0.07, "optB88-vdW": 0.01, "RPBE": 0.06, "range": "0.06 eV, of values near zero (0.06 eV without RPBE)"}, "top_above_the_free_molecule_eV": {"rev-vdW-DF2": -0.61, "r²SCAN+rVV10": -0.43, "optB88-vdW": -0.68, "RPBE": 0.43, "range": "1.11 eV, 207% of their mean size (0.25 eV without RPBE)", "signs": "differ, but only by RPBE's"}, "reaction_energy_eV": {"rev-vdW-DF2": -1.5, "r²SCAN+rVV10": -1.71, "optB88-vdW": -1.39, "RPBE": -0.77, "range": "0.94 eV, 70% of their mean size (0.32 eV without RPBE)", "signs": "agree"}, "rates": {"about": "By transition-state theory, at kT/h over the highest in free energy of the top and the two sides, with no tunnelling, diffusion or count of equivalent paths. Where two fragments meet, a constant is per site, and is to be multiplied by both coverages. The adsorbate's atoms vibrate harmonically on a rigid slab, with imaginary modes and those under 50 cm⁻¹ raised to that, which understates the entropy of what is loosely bound.", "°C": [200, 300, 400], "forward": {"rev-vdW-DF2_zero_point_change_to_the_top_eV": -0.01, "rev-vdW-DF2_prefactor_over_the_top_at_300_°C_per_s": "2.5e+12", "log10_rate_constant_per_s": {"rev-vdW-DF2": [12.4, 12.5, 12.5], "r²SCAN+rVV10": [11.8, 11.9, 12.0], "optB88-vdW": [12.4, 12.4, 12.4], "RPBE": [11.9, 12.0, 12.0], "range": [0.6, 0.6, 0.5], "range_without_RPBE": [0.6, 0.6, 0.5]}}, "backward": {"rev-vdW-DF2_zero_point_change_to_the_top_eV": -0.01, "rev-vdW-DF2_prefactor_over_the_top_at_300_°C_per_s": "1.6e+13", "log10_rate_constant_per_s": {"rev-vdW-DF2": [-2.7, 0.1, 2.0], "r²SCAN+rVV10": [-5.7, -2.4, 0.0], "optB88-vdW": [-1.7, 0.9, 2.8], "RPBE": [4.4, 6.0, 7.1], "range": [10.1, 8.4, 7.1], "range_without_RPBE": [4.0, 3.3, 2.8]}}, "from_the_gas": {"about": "Of an ideal gas that is trapped at every collision, and then either leaves or takes this step, on 15 sites a nm².", "collisions_per_site_and_s_at_10_Pa": [4300.0, 3900.0, 3600.0], "log10_chance_per_collision": {"rev-vdW-DF2": [0.0, -0.1, -0.3], "r²SCAN+rVV10": [-0.5, -1.0, -1.4], "optB88-vdW": [0.0, 0.0, -0.1], "RPBE": [-9.5, -8.5, -7.8], "range": [9.5, 8.5, 7.7], "range_without_RPBE": [0.5, 1.0, 1.3]}}}, "in_rev-vdW-DF2": {"apart": {"SiCl2I2*": "I to 1 Si and 1 Ti", "SiCl2I*": "Si to 1 Si and 1 Ti; Cl to 1 Ti; I to 1 Si and 1 Ti", "I*": "I to 1 Si and 1 Ti"}, "along_the_path": {"before": {"eV_against_the_top_on_the_structures_mesh": -0.01, "parting_Si2–I4_Å": 2.65, "bonded": "I to 1 Si and 1 Ti"}, "top": {"eV_against_the_top_on_the_structures_mesh": 0.0, "parting_Si2–I4_Å": 2.82, "bonded": "I to 1 Si and 1 Ti; I to 1 Si"}, "after": {"eV_against_the_top_on_the_structures_mesh": -0.16, "parting_Si2–I4_Å": 3.54, "bonded": "Cl to 1 Si; I to 1 Si and 1 Ti; I to 1 Si"}}, "at_the_top": {"bonds_to_the_slab_Å": {"I4–Si(s)": [2.73], "I4–Ti(s)": [2.91], "I5–Si(s)": [3.07]}, "own_bonds_Å": {"Cl1–Si2": 2.1, "Si2–Cl3": 2.08, "Si2–I4": 2.82, "Si2–I5": 2.58}, "bader_charge_e": -0.37, "bader_charges_e": {"Cl1": -0.72, "Si2": 1.63, "Cl3": -0.71, "I4": -0.23, "I5": -0.34}, "work_function_eV": {"clean": 4.95, "with_it": 5.14}, "d_band_centre_of_the_bonded_atoms_when_clean_eV": 1.01, "largest_move_of_a_slab_atom_Å": 0.24, "wavenumbers_cm-1": "22i 15 23 31 37 59 66 74 94 108 112 192 294 454 509", "structure_Å": "Cl1 0.00 0.00 3.29; Si2 0.45 -2.04 3.55; Cl3 0.32 -2.40 5.59; I4 -0.95 -3.72 1.77; I5 2.95 -2.24 2.95; Ti(s) -0.20 -2.91 -0.93; Si(s) -2.03 -5.01 -0.38; Si(s) 2.26 -2.82 0.02"}}, "notes": ["SiCl2I2* is taken as it lands from the gas, with no full bond from its Si to the slab. A form with one may be much lower, and may be the one in which it lands on another face.", "In RPBE the reactant lies above the free molecule at this structure, so that method's rates here mean little."], "doubts": ["Some of these results are doubtful; see the notes after them."], "notes_on_the_results": {"doubts": ["SiCl2I* moves an atom of the slab by 1.34 Å, so it doesn't simply lie on the face as that was cut.", "SiCl2I* is 0.12 eV higher in rev-vdW-DF2 in the lowest pose found with no bond past the usual limit."]}, "run_times": ["a search for a fragment's poses with the learned potential PET-MAD (95 atoms): 548 s on 16 vCPUs (AMD EPYC).", "a search for a step's saddles with the learned potential PET-MAD (95 atoms): 915 s on 16 vCPUs (Intel Xeon).", "rev-vdW-DF2 search for a saddle and its ends in our DFT code, with the learned potential PET-MAD choosing the steps, 2 runs (95 atoms): 414 to 455 s each on 16 vCPUs (AMD EPYC).", "rev-vdW-DF2 relaxation of a slab in our DFT code (90 atoms): 52 s on 16 vCPUs (Intel Xeon).", "rev-vdW-DF2 single point on a slab in our DFT code, with a search for lower electronic states, 3 runs (90 to 95 atoms): 22 to 535 s each on 16 vCPUs (AMD EPYC).", "r²SCAN+rVV10 single point on a slab in our DFT code, with a search for lower electronic states, 2 runs (90 to 95 atoms): 124 to 413 s each on 16 vCPUs (AMD EPYC, Intel Xeon).", "optB88-vdW single point on a slab in our DFT code, with a search for lower electronic states, 2 runs (90 to 95 atoms): 68 to 146 s each on 16 vCPUs (Intel Xeon).", "RPBE single point on a slab in our DFT code, with a search for lower electronic states, 2 runs (90 to 95 atoms): 38 to 141 s each on 16 vCPUs (AMD EPYC, Intel Xeon).", "searches for saddles and their ends with a learned potential, and not DFT (95 atoms): 19 s on one shared H100.", "rev-vdW-DF2 force constants of an adsorbate by finite differences in our DFT code (95 atoms): 1,390 s on 16 vCPUs (Intel Xeon)."]}